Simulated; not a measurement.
{"formula": "Sr2MgAu2", "space_group": "Immm", "property": "plasma frequency and Fermi velocity", "method": {"name": "r²SCAN", "program": "The DFT code and BoltzTraP2 26.3.1", "known_error": "In our tests on 28 metals, its plasma frequencies missed the measured ones by 13% in the median and were mostly too high, most of all in the magnets Fe and FeSn, at 1.7 and 2.6 times the measured."}, "notes": ["BoltzTraP2 interpolated the bands from 1718 irreducible k-points. The sums over the Fermi surface are at 300 K, without spin–orbit coupling. The plasma frequency is Drude's, unscreened. All electrons are taken to have one mean free path λ, which isn't calculated. Correlations that make electrons heavier are left out."], "structure": {"cell": {"a": 4.389, "b": 6.703, "c": 9.448}, "sites": [["Sr", "4i", 0, 0, 0.3008], ["Mg", "2b", 0, 0.5, 0.5], ["Au", "4g", 0, 0.2651, 0]], "relaxed_in": "r²SCAN", "starting_structure": "a calculated one from the Alexandria database"}, "values": {"plasma_frequency_eV": 4.45, "rms_fermi_velocity_1e5_m_per_s": 6.9, "resistivity_times_mean_free_path_1e-16_ohm_m2": 18.1, "lowest_plasma_frequency_eV": 3.83, "highest_plasma_frequency_eV": 4.82, "resistivity_times_mean_free_path_along_best_axis_1e-16_ohm_m2": 16.5, "resistivity_times_mean_free_path_along_worst_axis_1e-16_ohm_m2": 22.3}, "ground_state": {"method": "r²SCAN", "program": "dft", "energy_above_hull_meV_per_atom": 38, "magnetic_order": "none"}, "notes_on_the_results": {"notes": ["The plasma frequency is 4.82 eV along b, 4.63 along a and 3.83 along c, with a root mean square of 4.45. On their own k-mesh, these sums have 0.44 states per eV and atom at the Fermi level.", "The resistivity times λ is 16.5 × 10⁻¹⁶ Ω m² along b, 16.7 along a and 22.3 along c, with a harmonic mean of 18.1.", "The remaining notes are on the crystal's structure and ground state.", "Another structure of this formula, one from Alexandria in space group C2/m, lies 14 meV per atom below the crystal."]}, "run_times": {"this_property": ["r²SCAN single point with band energies, 2 runs (5 atoms, 360 k-points): 14 s (bands at 102 k-points) and 20 s (bands at 244 k-points) on 4 vCPUs (Intel Xeon).", "r²SCAN single point with band energies, 5 runs (5 atoms, 360 k-points): from 8 s (bands at 320 k-points) to 25 s (bands at 1,718 k-points) on 16 vCPUs, summing to 62 s.", "BoltzTraP2, band interpolation and Boltzmann transport, 4 runs (5 atoms, 4 bands): from 7 s (244 irreducible k-points) to 23 s (1,718 irreducible k-points) on 4 vCPUs (AMD EPYC), summing to 49 s.", "Together these used 22 vCPU-minutes."]}}